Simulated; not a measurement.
{"formula": "SnS", "space_group": "Cmcm", "property": "point defect", "of": {"defect": "Li on Sn's site"}, "method": {"name": "DD-RSH-CAM supercell at one k-point, with the atoms held where r²SCAN+rVV10 left them after a search in PBEsol, and corrected for its size", "program": "VASP 6.6.1, with our DFT code for the band gap and the permittivities, and pydefect 0.10.1 for the correction", "known_error": "Four deep acceptors' levels were 0.4 to 1.2 eV deeper than measured."}, "notes": ["Charges from +1 to −1 were calculated, in a supercell of 48 atoms whose images lie 11.6 Å apart. There, at one mean-value k-point, away from Γ, VASP relaxed eight defect structures with PBEsol, and then, with r²SCAN+rVV10, the best at each charge that the defect held. A relaxation stops, often at its first step in the second functional, once it is predicted to gain under 4 meV more in the first or 8 meV in the second, and that gain is counted. One that runs out of steps may have up to 50 meV left. The size correction (after Kumagai and Oba) uses a static permittivity taken as 20 to over 200 by axis. In our DFT code's perturbation theory with r²SCAN a polar vibration is imaginary, at 97i cm⁻¹, so the crystal has no static permittivity of its own, and that vibration is taken as real and very soft.", "Only the nearest neighbours are listed, so longer bonds may be left out.", "A shallow level's depth isn't the hybrid's own, since the model takes its mass and permittivity from the study in r²SCAN.", "The remaining notes are on the crystal's structure and ground state.", "A real form can lie above another if it is made at high pressure or temperature. DFT can also misrank two forms, as r²SCAN puts rutile above anatase, and hcp Co above bcc."], "caution": "Some of these results are doubtful; see the notes after them.", "values": {"host_band_gap_eV": 0.42, "stable_charges": [0, -1], "transition_levels": [{"charges": "0/-1", "above_valence_band_eV": 0.0, "below_conduction_band_eV": 0.42, "kind": "shallow acceptor"}]}, "structure": {"cell": {"a": 4.062, "b": 11.565, "c": 4.063}, "sites": [["Sn", "4c", 0, 0.1251, 0.25], ["S", "4c", 0, 0.3476, 0.25]], "relaxed_in": "r²SCAN+rVV10", "starting_structure": "a calculated one from the Materials Project"}, "ground_state": {"method": "r²SCAN+rVV10", "program": "our DFT code", "energy_above_hull_meV_per_atom": 23, "magnetic_order": "none"}, "notes_on_the_results": {"notes": ["By its imaginary polar vibration the perfect crystal would distort at 0 K, and these numbers are for the undistorted form.", "VASP then ran DD-RSH-CAM on two of the defect's structures and on the perfect cell, with the atoms held. Those are the states that were stable in r²SCAN or might become so, and the hybrid hasn't tested any other charge. The valence-band top is the perfect cell's highest level, moved by r²SCAN's step from its k-point to the true top, and the gap of 0.4 eV is DD-RSH-CAM's by our DFT code. These values leave out spin–orbit coupling, which narrows the ground state's gap by 0.02 eV. DD-RSH-CAM's share of exact exchange falls from 100% at short range to 6% at long range, which is the inverse of the crystal's electronic permittivity, and is half way between at 0.4 Å.", "As the Fermi level rises through the gap, the defect's charge goes from 0 to −1. (0/−1) is shallow: no deeper state of its hole was found, and a hydrogen-like model with a calculated band mass of 0.13 free-electron masses binds it by under 0.01 eV. No positive state was found to be stable in the gap.", "Counting from the valence-band top, the study from r²SCAN+rVV10's energies, in HSE06's gap of 0.6 eV, has (0/−1) shallow, under 0.01 eV from the valence-band top by a hydrogen-like model.", "At a charge of −1, it has 3 S at 2.39 to 2.57 Å, where Sn had 5 S at 2.57 to 2.89 Å (of which 2 S are now 3.10 Å away), and lies 0.5 Å off the site.", "In DD-RSH-CAM some of the charge is in a band at a charge of 0, so that state is left out.", "These further numbers aren't settled. A state at a charge of 0 isn't counted, since some of the charge is in a band. If it is counted, then by DD-RSH-CAM's own states, at 0 and −1, (0/−1) lies 0.19 eV inside the valence band. The energy of so spread a hole depends on the cell. At its one k-point, the perfect crystal's highest filled level lies 0.31 eV below the valence-band top, and the hole gains up to 0.11 eV by exchange with itself.", "The remaining notes are on the crystal's structure and ground state.", "The crystal lies 23 meV per atom above another structure of this formula, a measured one (COD 8104281) in space group Pnma.", "In r²SCAN+rVV10, a gap as narrow as this crystal's is often half the real one, or less."]}, "run_times": {"this_property": ["Our DFT code, r²SCAN DFPT permittivity and Born charges with their ground state (4 atoms, 240 k-points, 750-point k-mesh for the density and further k-points of its own for the field's response): 65 s on 4 vCPUs (AMD EPYC).", "Our DFT code, RPA@r²SCAN dielectric matrix at one q-point with its ground state (4 atoms, 6 k-points, 857 empty bands, 150 eV screening cutoff): 9 s on 4 vCPUs (AMD EPYC).", "Our DFT code, DD-RSH-CAM single point (4 atoms, 300 k-points): 44 s on 16 vCPUs (AMD EPYC).", "Our DFT code, DD-RSH-CAM's screened stand-in single point with band energies, 3 runs (4 atoms, 300 k-points): from 86 s (bands at 6 k-points) to 90 s (bands at 7 k-points) on 16 vCPUs (AMD EPYC), summing to 4.4 min.", "Our DFT code, r²SCAN single point, 2 runs (4 atoms): 3 s (120 k-points) and 7 s (400 k-points) on 4 vCPUs (AMD EPYC).", "Our DFT code, r²SCAN single point with band energies, 5 runs (4 atoms): from 5 s (240 k-points, bands at 10 k-points) to 8 s (240 k-points, bands at 239 k-points) on 4 vCPUs (AMD EPYC), summing to 30 s.", "Our DFT code, HSE06 single point with band energies (4 atoms, 300 k-points, bands at 5 k-points): 54 s on 16 vCPUs (Intel Xeon).", "Our DFT code, r²SCAN DFPT Γ-point phonons, permittivity and Born charges with their ground state (4 atoms, 240 k-points, 750-point k-mesh for the density and further k-points of its own for the field's response): 36 s on 16 vCPUs (AMD EPYC).", "pydefect, finite-size charge corrections, 8 runs: 2 to 3 s each on 4 vCPUs (AMD EPYC), summing to 22 s.", "Its runs, timed or not, include those on the perfect crystal, and the semilocal search for the defect's structures."]}}